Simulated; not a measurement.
{"material": "amorphous AlNdO₃ on GaN", "family": "amorphous insulators on GaN and silicon carbide", "design": {"channel": "GaN", "host": "Al", "guest": "Nd", "share": 0.5, "nitrogen": 0}, "what": "one periodic stack of amorphous AlNdO₃ and GaN(0001), with two interfaces", "formula": "Al22Ga120Nd22H18N120O75", "method": "Quenched from the melt with the learned potential PET-MAD, and partly relaxed in r²SCAN (our DFT code) with the channel's inner planes held. The barriers use this stack's line-up, HSE06 edges for the channel, and dielectric-dependent PBE0 edges for the vibrating glass. The channel is two mirrored halves, whose backs are capped with hydrogen and face each other across a gap.", "check_against_measurements": {"summary": "Barriers for holes were compared with 18 photoemission values from three groups, mostly of simple oxides on GaN. A change of insulator within one group's values was 0.63 eV off, against 1.03 eV for predicting no change, but among the metal oxides alone it was hardly better than predicting no change. Barriers for electrons failed the same check (1.6 eV off, no better than no change), and oxynitrides, the interface's own dipole and the other properties are unchecked.", "properties": {"barrier for holes": {"bar": "missed, with an error in a change of 0.63 eV, where 0.5 was allowed and predicting no change gives 1.03", "least_change_taken_as_resolved": "0.65 eV"}}, "failed": {"barrier for electrons": "an error in a change of 1.63 eV, against a bar of 0.50 and 1.60 for predicting no change"}}, "known_limit": "Against 12 measured cases on GaN and SiC, ten of this method's conduction edges were within about 0.8 eV, as often high as low. MgO's was about 3 eV too low, and that of an oxide of Al and Ti 1.5 eV too high. So a change in the barrier for electrons between insulators was no better than predicting none. Where our DFT code holds a lanthanide's 4f shell in the core, it uses pslibrary's PAW files with an added f projector. That projector was set by agreement with VASP, so a repeat in VASP isn't wholly independent.", "caveats": ["The learned potential treated Nd as La. DFT has Nd with its 4f shell in the core, so the edges leave out any 4f levels.", "By our own rule, a cell is partly crystallised if its cations' strongest Bragg peak is over half a perfect crystal's. Glassy ones have 0.15 to 0.4 of it, and some lie between.", "The hybrid's gaps of these glasses can miss those of real films by about 2 eV either way. Silica's is 9.9 eV against a measured 8.9 (Afanas'ev and Stesmans, 2000), and MgO's barriers on GaN are 2.3 eV for holes and 0.1 for electrons, against a measured 1.2 and 2.8 (Supardan and colleagues, 2019)."], "against_photoemission": "This very pair wasn't compared. In the check's Al₂O₃ on GaN, the insulator's conduction edge over the channel's valence edge is 0.13 eV above the median of 3 series of measurements (whose values span 0.8 eV), and the barrier for holes is within 0.1 eV of the median of 2 series of measurements (whose values span 0.8 eV). In the check's Al₀.₆₄Ti₀.₃₆O₁.₆₈ on GaN, the insulator's conduction edge over the channel's valence edge is 1.55 eV above one group's measured value, and the barrier for holes is 0.66 eV above one group's measured value. This design may miss by another amount.", "quench_ps": 13.8, "partly_crystallised": false, "strongest_bragg_peak_of_the_cations": 0.202, "barriers_ev": {"electrons": 2.371, "holes": 0.562}, "r2scan_gap_at_one_k_point_ev": 1.839, "largest_force_left_ev_angstrom": 0.121, "structure_from_learned_potential": {"lattice_angstrom": [[9.567, 5.524, 0.0], [-9.567, 5.524, 0.0], [0.0, 0.0, 46.558]], "sites_fractional": [["Ga", 0.9977, 0.4999, 0.6011], ["Ga", 0.168, 0.835, 0.5936], ["Ga", 0.0117, 0.0042, 0.6026], ["Ga", 0.1755, 0.339, 0.6064], ["Ga", 0.3334, 0.6723, 0.6056], ["Ga", 0.3372, 0.1723, 0.6018], ["Ga", 0.5055, 0.5127, 0.6004], ["Ga", 0.6739, 0.8429, 0.6022], ["Ga", 0.5041, 0.0006, 0.6038], ["Ga", 0.667, 0.3396, 0.6019], ["Ga", 0.8358, 0.6704, 0.6003], ["Ga", 0.8423, 0.1713, 0.6036], ["N", 0.1668, 0.6668, 0.5884], ["N", 0.3372, 0.0024, 0.5887], ["N", 0.1727, 0.1748, 0.5889], ["N", 0.3342, 0.5076, 0.5899], ["N", 0.5014, 0.8336, 0.5896], ["N", 0.5028, 0.3413, 0.5884], ["N", 0.6739, 0.6763, 0.5874], ["N", 0.8431, 0.006, 0.589], ["N", 0.6705, 0.1713, 0.5901], ["N", 0.8342, 0.503, 0.5878], ["N", 0.0012, 0.834, 0.5871], ["N", 0.0087, 0.3387, 0.59], ["Ga", 0.1672, 0.6644, 0.5458], ["Ga", 0.3364, 0.0027, 0.5458], ["Ga", 0.1673, 0.1686, 0.5471], ["Ga", 0.3322, 0.5004, 0.5476], ["Ga", 0.4998, 0.8326, 0.5474], ["Ga", 0.5007, 0.3347, 0.5465], ["Ga", 0.6672, 0.6681, 0.546], ["Ga", 0.8345, 0.0008, 0.547], ["Ga", 0.6677, 0.1673, 0.5475], ["Ga", 0.8331, 0.5, 0.5461], ["Ga", 0.9981, 0.8336, 0.5451], ["Ga", 0.0016, 0.333, 0.5475], ["N", 0.0, 0.5, 0.5331], ["N", 0.1667, 0.8333, 0.5331], ["N", 0.0, 0.0, 0.5331], ["N", 0.1667, 0.3333, 0.5331], ["N", 0.3333, 0.6667, 0.5331], ["N", 0.3333, 0.1667, 0.5331], ["N", 0.5, 0.5, 0.5331], ["N", 0.6667, 0.8333, 0.5331], ["N", 0.5, 0.0, 0.5331], ["N", 0.6667, 0.3333, 0.5331], ["N", 0.8333, 0.6667, 0.5331], ["N", 0.8333, 0.1667, 0.5331], ["Ga", 0.0, 0.5, 0.4911], ["Ga", 0.1667, 0.8333, 0.4911], ["Ga", 0.0, 0.0, 0.4911], ["Ga", 0.1667, 0.3333, 0.4911], ["Ga", 0.3333, 0.6667, 0.4911], ["Ga", 0.3333, 0.1667, 0.4911], ["Ga", 0.5, 0.5, 0.4911], ["Ga", 0.6667, 0.8333, 0.4911], ["Ga", 0.5, 0.0, 0.4911], ["Ga", 0.6667, 0.3333, 0.4911], ["Ga", 0.8333, 0.6667, 0.4911], ["Ga", 0.8333, 0.1667, 0.4911], ["N", 0.1667, 0.6667, 0.4773], ["N", 0.3333, 1.0, 0.4773], ["N", 0.1667, 0.1667, 0.4773], ["N", 0.3333, 0.5, 0.4773], ["N", 0.5, 0.8333, 0.4773], ["N", 0.5, 0.3333, 0.4773], ["N", 0.6667, 0.6667, 0.4773], ["N", 0.8333, 1.0, 0.4773], ["N", 0.6667, 0.1667, 0.4773], ["N", 0.8333, 0.5, 0.4773], ["N", 0.0, 0.8333, 0.4773], ["N", 1.0, 0.3333, 0.4773], ["Ga", 0.1667, 0.6667, 0.4353], ["Ga", 0.3333, 1.0, 0.4353], ["Ga", 0.1667, 0.1667, 0.4353], ["Ga", 0.3333, 0.5, 0.4353], ["Ga", 0.5, 0.8333, 0.4353], ["Ga", 0.5, 0.3333, 0.4353], ["Ga", 0.6667, 0.6667, 0.4353], ["Ga", 0.8333, 1.0, 0.4353], ["Ga", 0.6667, 0.1667, 0.4353], ["Ga", 0.8333, 0.5, 0.4353], ["Ga", 0.0, 0.8333, 0.4353], ["Ga", 1.0, 0.3333, 0.4353], ["N", 0.0, 0.5, 0.4215], ["N", 0.1667, 0.8333, 0.4215], ["N", 0.0, 0.0, 0.4215], ["N", 0.1667, 0.3333, 0.4215], ["N", 0.3333, 0.6667, 0.4215], ["N", 0.3333, 0.1667, 0.4215], ["N", 0.5, 0.5, 0.4215], ["N", 0.6667, 0.8333, 0.4215], ["N", 0.5, 0.0, 0.4215], ["N", 0.6667, 0.3333, 0.4215], ["N", 0.8333, 0.6667, 0.4215], ["N", 0.8333, 0.1667, 0.4215], ["Ga", 0.0, 0.5, 0.3795], ["Ga", 0.1667, 0.8333, 0.3795], ["Ga", 0.0, 0.0, 0.3795], ["Ga", 0.1667, 0.3333, 0.3795], ["Ga", 0.3333, 0.6667, 0.3795], ["Ga", 0.3333, 0.1667, 0.3795], ["Ga", 0.5, 0.5, 0.3795], ["Ga", 0.6667, 0.8333, 0.3795], ["Ga", 0.5, 0.0, 0.3795], ["Ga", 0.6667, 0.3333, 0.3795], ["Ga", 0.8333, 0.6667, 0.3795], ["Ga", 0.8333, 0.1667, 0.3795], ["N", 0.1667, 0.6667, 0.3658], ["N", 0.3333, 1.0, 0.3658], ["N", 0.1667, 0.1667, 0.3658], ["N", 0.3333, 0.5, 0.3658], ["N", 0.5, 0.8333, 0.3658], ["N", 0.5, 0.3333, 0.3658], ["N", 0.6667, 0.6667, 0.3658], ["N", 0.8333, 1.0, 0.3658], ["N", 0.6667, 0.1667, 0.3658], ["N", 0.8333, 0.5, 0.3658], ["N", 0.0, 0.8333, 0.3658], ["N", 1.0, 0.3333, 0.3658], ["H", 0.3333, 1.0, 0.3438], ["H", 0.1667, 0.1667, 0.3438], ["H", 0.3333, 0.5, 0.3438], ["H", 0.5, 0.8333, 0.3438], ["H", 0.6667, 0.6667, 0.3438], ["H", 0.6667, 0.1667, 0.3438], ["H", 0.8333, 0.5, 0.3438], ["H", 0.0, 0.8333, 0.3438], ["H", 1.0, 0.3333, 0.3438], ["Ga", 0.9946, 0.4947, 0.0017], ["Ga", 0.1626, 0.8294, 0.0011], ["Ga", 0.9897, 0.9914, 0.9968], ["Ga", 0.1632, 0.3367, 0.9995], ["Ga", 0.3322, 0.6636, 0.9991], ["Ga", 0.33, 0.1645, 0.0036], ["Ga", 0.4967, 0.4985, 0.0037], ["Ga", 0.6641, 0.8329, 0.0006], ["Ga", 0.4981, 0.9979, 0.0008], ["Ga", 0.6631, 0.3297, 0.004], ["Ga", 0.8328, 0.6668, 0.0003], ["Ga", 0.8401, 0.1662, 0.9985], ["N", 0.164, 0.6626, 0.0129], ["N", 0.3314, 0.9966, 0.0147], ["N", 0.1587, 0.1632, 0.0113], ["N", 0.3297, 0.4993, 0.0149], ["N", 0.4973, 0.832, 0.0139], ["N", 0.4969, 0.3298, 0.0163], ["N", 0.6664, 0.6674, 0.0138], ["N", 0.8307, 0.9976, 0.0137], ["N", 0.6683, 0.1629, 0.0126], ["N", 0.8303, 0.4991, 0.0149], ["N", 0.9983, 0.8335, 0.0136], ["N", 0.9976, 0.3323, 0.0151], ["Ga", 0.1669, 0.666, 0.0556], ["Ga", 0.3334, 0.9991, 0.0565], ["Ga", 0.164, 0.166, 0.055], ["Ga", 0.332, 0.5, 0.0562], ["Ga", 0.4997, 0.8328, 0.0558], ["Ga", 0.4997, 0.3331, 0.0575], ["Ga", 0.6674, 0.6675, 0.056], ["Ga", 0.8335, 0.0001, 0.0554], ["Ga", 0.6677, 0.1654, 0.0557], ["Ga", 0.8337, 0.5008, 0.0565], ["Ga", 0.9998, 0.8342, 0.0556], ["Ga", 0.9996, 0.3329, 0.0562], ["N", 0.0, 0.5, 0.0695], ["N", 0.1667, 0.8333, 0.0695], ["N", 0.0, 0.0, 0.0695], ["N", 0.1667, 0.3333, 0.0695], ["N", 0.3333, 0.6667, 0.0695], ["N", 0.3333, 0.1667, 0.0695], ["N", 0.5, 0.5, 0.0695], ["N", 0.6667, 0.8333, 0.0695], ["N", 0.5, 0.0, 0.0695], ["N", 0.6667, 0.3333, 0.0695], ["N", 0.8333, 0.6667, 0.0695], ["N", 0.8333, 0.1667, 0.0695], ["Ga", 0.0, 0.5, 0.1116], ["Ga", 0.1667, 0.8333, 0.1116], ["Ga", 0.0, 0.0, 0.1116], ["Ga", 0.1667, 0.3333, 0.1116], ["Ga", 0.3333, 0.6667, 0.1116], ["Ga", 0.3333, 0.1667, 0.1116], ["Ga", 0.5, 0.5, 0.1116], ["Ga", 0.6667, 0.8333, 0.1116], ["Ga", 0.5, 0.0, 0.1116], ["Ga", 0.6667, 0.3333, 0.1116], ["Ga", 0.8333, 0.6667, 0.1116], ["Ga", 0.8333, 0.1667, 0.1116], ["N", 0.1667, 0.6667, 0.1253], ["N", 0.3333, 1.0, 0.1253], ["N", 0.1667, 0.1667, 0.1253], ["N", 0.3333, 0.5, 0.1253], ["N", 0.5, 0.8333, 0.1253], ["N", 0.5, 0.3333, 0.1253], ["N", 0.6667, 0.6667, 0.1253], ["N", 0.8333, 1.0, 0.1253], ["N", 0.6667, 0.1667, 0.1253], ["N", 0.8333, 0.5, 0.1253], ["N", 0.0, 0.8333, 0.1253], ["N", 1.0, 0.3333, 0.1253], ["Ga", 0.1667, 0.6667, 0.1673], ["Ga", 0.3333, 1.0, 0.1673], ["Ga", 0.1667, 0.1667, 0.1673], ["Ga", 0.3333, 0.5, 0.1673], ["Ga", 0.5, 0.8333, 0.1673], ["Ga", 0.5, 0.3333, 0.1673], ["Ga", 0.6667, 0.6667, 0.1673], ["Ga", 0.8333, 1.0, 0.1673], ["Ga", 0.6667, 0.1667, 0.1673], ["Ga", 0.8333, 0.5, 0.1673], ["Ga", 0.0, 0.8333, 0.1673], ["Ga", 1.0, 0.3333, 0.1673], ["N", 0.0, 0.5, 0.1811], ["N", 0.1667, 0.8333, 0.1811], ["N", 0.0, 0.0, 0.1811], ["N", 0.1667, 0.3333, 0.1811], ["N", 0.3333, 0.6667, 0.1811], ["N", 0.3333, 0.1667, 0.1811], ["N", 0.5, 0.5, 0.1811], ["N", 0.6667, 0.8333, 0.1811], ["N", 0.5, 0.0, 0.1811], ["N", 0.6667, 0.3333, 0.1811], ["N", 0.8333, 0.6667, 0.1811], ["N", 0.8333, 0.1667, 0.1811], ["Ga", 0.0, 0.5, 0.2231], ["Ga", 0.1667, 0.8333, 0.2231], ["Ga", 0.0, 0.0, 0.2231], ["Ga", 0.1667, 0.3333, 0.2231], ["Ga", 0.3333, 0.6667, 0.2231], ["Ga", 0.3333, 0.1667, 0.2231], ["Ga", 0.5, 0.5, 0.2231], ["Ga", 0.6667, 0.8333, 0.2231], ["Ga", 0.5, 0.0, 0.2231], ["Ga", 0.6667, 0.3333, 0.2231], ["Ga", 0.8333, 0.6667, 0.2231], ["Ga", 0.8333, 0.1667, 0.2231], ["N", 0.1667, 0.6667, 0.2369], ["N", 0.3333, 1.0, 0.2369], ["N", 0.1667, 0.1667, 0.2369], ["N", 0.3333, 0.5, 0.2369], ["N", 0.5, 0.8333, 0.2369], ["N", 0.5, 0.3333, 0.2369], ["N", 0.6667, 0.6667, 0.2369], ["N", 0.8333, 1.0, 0.2369], ["N", 0.6667, 0.1667, 0.2369], ["N", 0.8333, 0.5, 0.2369], ["N", 0.0, 0.8333, 0.2369], ["N", 1.0, 0.3333, 0.2369], ["H", 0.3333, 1.0, 0.2588], ["H", 0.1667, 0.1667, 0.2588], ["H", 0.3333, 0.5, 0.2588], ["H", 0.5, 0.8333, 0.2588], ["H", 0.6667, 0.6667, 0.2588], ["H", 0.6667, 0.1667, 0.2588], ["H", 0.8333, 0.5, 0.2588], ["H", 0.0, 0.8333, 0.2588], ["H", 1.0, 0.3333, 0.2588], ["O", 0.723, 0.021, 0.6926], ["O", 0.1292, 0.5027, 0.689], ["Nd", 0.4481, 0.9733, 0.8812], ["Al", 0.7461, 0.588, 0.8957], ["O", 0.0804, 0.5247, 0.7915], ["Nd", 0.2349, 0.0954, 0.8226], ["O", 0.4731, 0.4601, 0.9657], ["O", 0.059, 0.4702, 0.8544], ["Al", 0.4957, 0.3278, 0.9514], ["O", 0.6307, 0.4833, 0.8678], ["O", 0.9601, 0.2556, 0.9103], ["O", 0.0769, 0.9901, 0.8731], ["Al", 0.964, 0.1124, 0.9335], ["O", 0.4732, 0.9758, 0.9591], ["Al", 0.1335, 0.6145, 0.6625], ["O", 0.3826, 0.0587, 0.7534], ["Al", 0.8967, 0.4322, 0.785], ["O", 0.5876, 0.2178, 0.8814], ["Nd", 0.0772, 0.7152, 0.9186], ["O", 0.0702, 0.2233, 0.6985], ["Nd", 0.2065, 0.3909, 0.8043], ["O", 0.678, 0.6962, 0.6906], ["O", 0.3319, 0.211, 0.8701], ["O", 0.5318, 0.5548, 0.6391], ["O", 0.8562, 0.1725, 0.6426], ["O", 0.3634, 0.6797, 0.96], ["O", 0.8226, 0.4746, 0.8148], ["Al", 0.4638, 0.1154, 0.7213], ["O", 0.2945, 0.6869, 0.6441], ["O", 0.1215, 0.5241, 0.9179], ["O", 0.6885, 0.6877, 0.9137], ["O", 0.8206, 0.2521, 0.7822], ["Nd", 0.7594, 0.0667, 0.7426], ["O", 0.6503, 0.2255, 0.7202], ["Nd", 0.677, 0.1741, 0.6674], ["Al", 0.1818, 0.5535, 0.8816], ["Al", 0.8075, 0.4863, 0.9505], ["O", 0.7997, 0.4932, 0.6935], ["O", 0.491, 0.8583, 0.8385], ["O", 0.354, 0.5634, 0.7649], ["Al", 0.6864, 0.6908, 0.6537], ["O", 0.9393, 0.9586, 0.9579], ["Nd", 0.8104, 0.3721, 0.8621], ["O", 0.6862, 0.6941, 0.7784], ["O", 0.4844, 0.5899, 0.8227], ["O", 0.0746, 0.9573, 0.7015], ["Al", 0.7362, 0.4061, 0.728], ["Al", 0.941, 0.8375, 0.8584], ["O", 0.6516, 0.838, 0.9602], ["Al", 0.5029, 0.3159, 0.882], ["Nd", 0.1637, 0.1482, 0.7377], ["Nd", 0.5422, 0.5959, 0.7323], ["O", 0.9801, 0.5169, 0.6409], ["O", 0.1593, 0.7565, 0.74], ["Al", 0.0108, 0.3677, 0.9409], ["Al", 0.2108, 0.0998, 0.8967], ["O", 0.0895, 0.7317, 0.6776], ["O", 0.0035, 0.8173, 0.8254], ["Al", 0.4276, 0.9517, 0.8178], ["Nd", 0.9692, 0.7372, 0.7182], ["O", 0.2081, 0.7267, 0.8793], ["Al", 0.8337, 0.5204, 0.6565], ["Nd", 0.94, 0.1184, 0.8682], ["O", 0.1177, 0.3089, 0.7602], ["Nd", 0.5083, 0.8262, 0.6838], ["Nd", 0.3375, 0.4816, 0.9289], ["Al", 0.2457, 0.8987, 0.7636], ["O", 0.8923, 0.4827, 0.7485], ["O", 0.8125, 0.4909, 0.9134], ["O", 0.6218, 0.4464, 0.746], ["Nd", 0.5091, 0.7602, 0.7892], ["O", 0.824, 0.6636, 0.6414], ["O", 0.3024, 0.9442, 0.8416], ["O", 0.2112, 0.3478, 0.6455], ["O", 0.8969, 0.1885, 0.9607], ["Nd", 0.4487, 0.3617, 0.6689], ["O", 0.654, 0.3446, 0.9635], ["Al", 0.7233, 0.1314, 0.8088], ["O", 0.3633, 0.3068, 0.7994], ["O", 0.3314, 0.5392, 0.8808], ["O", 0.6828, 0.372, 0.6419], ["O", 0.8372, 0.976, 0.9109], ["O", 0.5065, 0.9908, 0.6427], ["O", 0.0561, 0.9868, 0.6394], ["O", 0.7922, 0.1731, 0.8439], ["O", 0.9511, 0.469, 0.9617], ["O", 0.282, 0.9976, 0.9133], ["O", 0.1266, 0.9549, 0.7752], ["O", 0.4755, 0.3579, 0.9164], ["Nd", 0.1151, 0.6932, 0.8282], ["O", 0.1794, 0.8497, 0.9618], ["Al", 0.3273, 0.9996, 0.9496], ["Nd", 0.9249, 0.0304, 0.672], ["O", 0.6959, 0.8447, 0.6418], ["O", 0.5011, 0.8323, 0.9085], ["O", 0.916, 0.9954, 0.7468], ["O", 0.14, 0.1706, 0.92], ["O", 0.3667, 0.1618, 0.964], ["Nd", 0.1535, 0.5261, 0.7413], ["Al", 0.7798, 0.8389, 0.936], ["Al", 0.1814, 0.3806, 0.6812], ["O", 0.0596, 0.149, 0.8226], ["O", 0.3712, 0.1836, 0.7024], ["O", 0.559, 0.8233, 0.7355], ["O", 0.3664, 0.1743, 0.6402], ["O", 0.5586, 0.1182, 0.8116], ["O", 0.8025, 0.8648, 0.8495], ["Al", 0.4998, 0.8351, 0.9456], ["O", 0.316, 0.8364, 0.7913], ["O", 0.7172, 0.9827, 0.7924], ["Nd", 0.5972, 0.4744, 0.8013], ["O", 0.8422, 0.6528, 0.9609], ["Nd", 0.8904, 0.9061, 0.7933], ["Nd", 0.2433, 0.9744, 0.6689], ["Nd", 0.5593, 0.715, 0.8655], ["O", 0.4404, 0.9825, 0.697], ["O", 0.9127, 0.6981, 0.8803], ["O", 0.1571, 0.3812, 0.9616], ["O", 0.3462, 0.4563, 0.6997]]}, "structure_after_r2scan": {"lattice_angstrom": [[9.567, 5.524, 0.0], [-9.567, 5.524, 0.0], [0.0, 0.0, 46.558]], "sites_fractional": [["Ga", 0.9988, 0.4999, 0.6018], ["Ga", 0.1689, 0.8348, 0.5948], ["Ga", 0.0099, 0.0042, 0.6039], ["Ga", 0.1772, 0.3387, 0.6074], ["Ga", 0.3345, 0.6706, 0.6056], ["Ga", 0.338, 0.1713, 0.6035], ["Ga", 0.5051, 0.5078, 0.601], ["Ga", 0.6726, 0.8406, 0.6028], ["Ga", 0.5063, 0.9984, 0.6033], ["Ga", 0.668, 0.338, 0.6025], ["Ga", 0.8356, 0.6698, 0.6011], ["Ga", 0.8423, 0.1698, 0.6048], ["N", 0.1677, 0.6665, 0.5886], ["N", 0.3383, 0.0024, 0.5892], ["N", 0.1732, 0.1735, 0.5897], ["N", 0.3355, 0.5058, 0.59], ["N", 0.5012, 0.8307, 0.589], ["N", 0.503, 0.3379, 0.5886], ["N", 0.673, 0.6739, 0.5877], ["N", 0.8417, 0.0042, 0.5893], ["N", 0.6723, 0.1713, 0.5899], ["N", 0.835, 0.5028, 0.5881], ["N", 0.0018, 0.8343, 0.5879], ["N", 0.0093, 0.3381, 0.5906], ["Ga", 0.1673, 0.6646, 0.5462], ["Ga", 0.3364, 0.0028, 0.5464], ["Ga", 0.1676, 0.1687, 0.5479], ["Ga", 0.3324, 0.5002, 0.548], ["Ga", 0.4999, 0.8321, 0.5474], ["Ga", 0.5006, 0.3341, 0.547], ["Ga", 0.6671, 0.668, 0.5465], ["Ga", 0.8344, 0.0008, 0.5476], ["Ga", 0.6683, 0.1676, 0.5478], ["Ga", 0.8332, 0.5, 0.5466], ["Ga", 0.9982, 0.8338, 0.5458], ["Ga", 0.0019, 0.3329, 0.5481], ["N", 0.0, 0.5, 0.5331], ["N", 0.1667, 0.8333, 0.5331], ["N", 0.0, 0.0, 0.5331], ["N", 0.1667, 0.3333, 0.5331], ["N", 0.3333, 0.6667, 0.5331], ["N", 0.3333, 0.1667, 0.5331], ["N", 0.5, 0.5, 0.5331], ["N", 0.6667, 0.8333, 0.5331], ["N", 0.5, 0.0, 0.5331], ["N", 0.6667, 0.3333, 0.5331], ["N", 0.8333, 0.6667, 0.5331], ["N", 0.8333, 0.1667, 0.5331], ["Ga", 0.0, 0.5, 0.4911], ["Ga", 0.1667, 0.8333, 0.4911], ["Ga", 0.0, 0.0, 0.4911], ["Ga", 0.1667, 0.3333, 0.4911], ["Ga", 0.3333, 0.6667, 0.4911], ["Ga", 0.3333, 0.1667, 0.4911], ["Ga", 0.5, 0.5, 0.4911], ["Ga", 0.6667, 0.8333, 0.4911], ["Ga", 0.5, 0.0, 0.4911], ["Ga", 0.6667, 0.3333, 0.4911], ["Ga", 0.8333, 0.6667, 0.4911], ["Ga", 0.8333, 0.1667, 0.4911], ["N", 0.1667, 0.6667, 0.4773], ["N", 0.3333, 1.0, 0.4773], ["N", 0.1667, 0.1667, 0.4773], ["N", 0.3333, 0.5, 0.4773], ["N", 0.5, 0.8333, 0.4773], ["N", 0.5, 0.3333, 0.4773], ["N", 0.6667, 0.6667, 0.4773], ["N", 0.8333, 1.0, 0.4773], ["N", 0.6667, 0.1667, 0.4773], ["N", 0.8333, 0.5, 0.4773], ["N", 0.0, 0.8333, 0.4773], ["N", 1.0, 0.3333, 0.4773], ["Ga", 0.1667, 0.6667, 0.4353], ["Ga", 0.3333, 1.0, 0.4353], ["Ga", 0.1667, 0.1667, 0.4353], ["Ga", 0.3333, 0.5, 0.4353], ["Ga", 0.5, 0.8333, 0.4353], ["Ga", 0.5, 0.3333, 0.4353], ["Ga", 0.6667, 0.6667, 0.4353], ["Ga", 0.8333, 1.0, 0.4353], ["Ga", 0.6667, 0.1667, 0.4353], ["Ga", 0.8333, 0.5, 0.4353], ["Ga", 0.0, 0.8333, 0.4353], ["Ga", 1.0, 0.3333, 0.4353], ["N", 0.0, 0.5, 0.4215], ["N", 0.1667, 0.8333, 0.4215], ["N", 0.0, 0.0, 0.4215], ["N", 0.1667, 0.3333, 0.4215], ["N", 0.3333, 0.6667, 0.4215], ["N", 0.3333, 0.1667, 0.4215], ["N", 0.5, 0.5, 0.4215], ["N", 0.6667, 0.8333, 0.4215], ["N", 0.5, 0.0, 0.4215], ["N", 0.6667, 0.3333, 0.4215], ["N", 0.8333, 0.6667, 0.4215], ["N", 0.8333, 0.1667, 0.4215], ["Ga", 0.0, 0.5, 0.3795], ["Ga", 0.1667, 0.8333, 0.3795], ["Ga", 0.0, 0.0, 0.3795], ["Ga", 0.1667, 0.3333, 0.3795], ["Ga", 0.3333, 0.6667, 0.3795], ["Ga", 0.3333, 0.1667, 0.3795], ["Ga", 0.5, 0.5, 0.3795], ["Ga", 0.6667, 0.8333, 0.3795], ["Ga", 0.5, 0.0, 0.3795], ["Ga", 0.6667, 0.3333, 0.3795], ["Ga", 0.8333, 0.6667, 0.3795], ["Ga", 0.8333, 0.1667, 0.3795], ["N", 0.1667, 0.6667, 0.3658], ["N", 0.3333, 1.0, 0.3658], ["N", 0.1667, 0.1667, 0.3658], ["N", 0.3333, 0.5, 0.3658], ["N", 0.5, 0.8333, 0.3658], ["N", 0.5, 0.3333, 0.3658], ["N", 0.6667, 0.6667, 0.3658], ["N", 0.8333, 1.0, 0.3658], ["N", 0.6667, 0.1667, 0.3658], ["N", 0.8333, 0.5, 0.3658], ["N", 0.0, 0.8333, 0.3658], ["N", 1.0, 0.3333, 0.3658], ["H", 0.3333, 1.0, 0.3438], ["H", 0.1667, 0.1667, 0.3438], ["H", 0.3333, 0.5, 0.3438], ["H", 0.5, 0.8333, 0.3438], ["H", 0.6667, 0.6667, 0.3438], ["H", 0.6667, 0.1667, 0.3438], ["H", 0.8333, 0.5, 0.3438], ["H", 0.0, 0.8333, 0.3438], ["H", 1.0, 0.3333, 0.3438], ["Ga", 0.9927, 0.4934, 0.001], ["Ga", 0.1605, 0.827, 0.0001], ["Ga", 0.9896, 0.9913, 0.9964], ["Ga", 0.1612, 0.3362, 0.9994], ["Ga", 0.3316, 0.6607, 0.9972], ["Ga", 0.3295, 0.163, 0.0028], ["Ga", 0.4933, 0.4962, 0.0023], ["Ga", 0.6634, 0.832, 0.9994], ["Ga", 0.4961, 0.9951, 0.9997], ["Ga", 0.6624, 0.3297, 0.0029], ["Ga", 0.8311, 0.6664, 0.9998], ["Ga", 0.8385, 0.1653, 0.9972], ["N", 0.1637, 0.661, 0.0122], ["N", 0.3298, 0.9946, 0.0142], ["N", 0.159, 0.163, 0.0112], ["N", 0.3282, 0.4983, 0.0146], ["N", 0.4963, 0.83, 0.0132], ["N", 0.4962, 0.3289, 0.0158], ["N", 0.6636, 0.6655, 0.0131], ["N", 0.8297, 0.9971, 0.0131], ["N", 0.6665, 0.1619, 0.0118], ["N", 0.829, 0.4987, 0.0147], ["N", 0.9973, 0.8325, 0.0134], ["N", 0.9947, 0.3306, 0.0148], ["Ga", 0.1671, 0.6657, 0.055], ["Ga", 0.3332, 0.9988, 0.056], ["Ga", 0.1642, 0.166, 0.0547], ["Ga", 0.332, 0.5002, 0.0558], ["Ga", 0.4994, 0.8324, 0.0552], ["Ga", 0.4997, 0.3331, 0.0569], ["Ga", 0.6668, 0.6672, 0.0555], ["Ga", 0.8332, 0.0001, 0.0549], ["Ga", 0.6675, 0.1652, 0.055], ["Ga", 0.8334, 0.5007, 0.0562], ["Ga", 0.9997, 0.834, 0.0553], ["Ga", 0.9991, 0.3327, 0.0559], ["N", 0.0, 0.5, 0.0695], ["N", 0.1667, 0.8333, 0.0695], ["N", 0.0, 0.0, 0.0695], ["N", 0.1667, 0.3333, 0.0695], ["N", 0.3333, 0.6667, 0.0695], ["N", 0.3333, 0.1667, 0.0695], ["N", 0.5, 0.5, 0.0695], ["N", 0.6667, 0.8333, 0.0695], ["N", 0.5, 0.0, 0.0695], ["N", 0.6667, 0.3333, 0.0695], ["N", 0.8333, 0.6667, 0.0695], ["N", 0.8333, 0.1667, 0.0695], ["Ga", 0.0, 0.5, 0.1116], ["Ga", 0.1667, 0.8333, 0.1116], ["Ga", 0.0, 0.0, 0.1116], ["Ga", 0.1667, 0.3333, 0.1116], ["Ga", 0.3333, 0.6667, 0.1116], ["Ga", 0.3333, 0.1667, 0.1116], ["Ga", 0.5, 0.5, 0.1116], ["Ga", 0.6667, 0.8333, 0.1116], ["Ga", 0.5, 0.0, 0.1116], ["Ga", 0.6667, 0.3333, 0.1116], ["Ga", 0.8333, 0.6667, 0.1116], ["Ga", 0.8333, 0.1667, 0.1116], ["N", 0.1667, 0.6667, 0.1253], ["N", 0.3333, 1.0, 0.1253], ["N", 0.1667, 0.1667, 0.1253], ["N", 0.3333, 0.5, 0.1253], ["N", 0.5, 0.8333, 0.1253], ["N", 0.5, 0.3333, 0.1253], ["N", 0.6667, 0.6667, 0.1253], ["N", 0.8333, 1.0, 0.1253], ["N", 0.6667, 0.1667, 0.1253], ["N", 0.8333, 0.5, 0.1253], ["N", 0.0, 0.8333, 0.1253], ["N", 1.0, 0.3333, 0.1253], ["Ga", 0.1667, 0.6667, 0.1673], ["Ga", 0.3333, 1.0, 0.1673], ["Ga", 0.1667, 0.1667, 0.1673], ["Ga", 0.3333, 0.5, 0.1673], ["Ga", 0.5, 0.8333, 0.1673], ["Ga", 0.5, 0.3333, 0.1673], ["Ga", 0.6667, 0.6667, 0.1673], ["Ga", 0.8333, 1.0, 0.1673], ["Ga", 0.6667, 0.1667, 0.1673], ["Ga", 0.8333, 0.5, 0.1673], ["Ga", 0.0, 0.8333, 0.1673], ["Ga", 1.0, 0.3333, 0.1673], ["N", 0.0, 0.5, 0.1811], ["N", 0.1667, 0.8333, 0.1811], ["N", 0.0, 0.0, 0.1811], ["N", 0.1667, 0.3333, 0.1811], ["N", 0.3333, 0.6667, 0.1811], ["N", 0.3333, 0.1667, 0.1811], ["N", 0.5, 0.5, 0.1811], ["N", 0.6667, 0.8333, 0.1811], ["N", 0.5, 0.0, 0.1811], ["N", 0.6667, 0.3333, 0.1811], ["N", 0.8333, 0.6667, 0.1811], ["N", 0.8333, 0.1667, 0.1811], ["Ga", 0.0, 0.5, 0.2231], ["Ga", 0.1667, 0.8333, 0.2231], ["Ga", 0.0, 0.0, 0.2231], ["Ga", 0.1667, 0.3333, 0.2231], ["Ga", 0.3333, 0.6667, 0.2231], ["Ga", 0.3333, 0.1667, 0.2231], ["Ga", 0.5, 0.5, 0.2231], ["Ga", 0.6667, 0.8333, 0.2231], ["Ga", 0.5, 0.0, 0.2231], ["Ga", 0.6667, 0.3333, 0.2231], ["Ga", 0.8333, 0.6667, 0.2231], ["Ga", 0.8333, 0.1667, 0.2231], ["N", 0.1667, 0.6667, 0.2369], ["N", 0.3333, 1.0, 0.2369], ["N", 0.1667, 0.1667, 0.2369], ["N", 0.3333, 0.5, 0.2369], ["N", 0.5, 0.8333, 0.2369], ["N", 0.5, 0.3333, 0.2369], ["N", 0.6667, 0.6667, 0.2369], ["N", 0.8333, 1.0, 0.2369], ["N", 0.6667, 0.1667, 0.2369], ["N", 0.8333, 0.5, 0.2369], ["N", 0.0, 0.8333, 0.2369], ["N", 1.0, 0.3333, 0.2369], ["H", 0.3333, 1.0, 0.2588], ["H", 0.1667, 0.1667, 0.2588], ["H", 0.3333, 0.5, 0.2588], ["H", 0.5, 0.8333, 0.2588], ["H", 0.6667, 0.6667, 0.2588], ["H", 0.6667, 0.1667, 0.2588], ["H", 0.8333, 0.5, 0.2588], ["H", 0.0, 0.8333, 0.2588], ["H", 1.0, 0.3333, 0.2588], ["O", 0.712, 0.017, 0.6936], ["O", 0.1285, 0.5051, 0.6906], ["Nd", 0.4392, 0.974, 0.8805], ["Al", 0.7527, 0.5938, 0.8927], ["O", 0.0706, 0.5195, 0.7922], ["Nd", 0.2283, 0.0942, 0.8219], ["O", 0.4588, 0.4493, 0.9648], ["O", 0.0536, 0.4803, 0.8549], ["Al", 0.4917, 0.3241, 0.9503], ["O", 0.6354, 0.4768, 0.8665], ["O", 0.9773, 0.2602, 0.9093], ["O", 0.072, 0.9962, 0.8722], ["Al", 0.9725, 0.1177, 0.9328], ["O", 0.4669, 0.9658, 0.9585], ["Al", 0.1386, 0.6167, 0.6632], ["O", 0.4353, 0.0272, 0.7524], ["Al", 0.8878, 0.429, 0.7845], ["O", 0.5916, 0.2153, 0.8822], ["Nd", 0.0728, 0.7149, 0.917], ["O", 0.069, 0.2185, 0.6966], ["Nd", 0.1982, 0.3848, 0.8037], ["O", 0.6551, 0.6847, 0.6909], ["O", 0.3349, 0.2039, 0.8693], ["O", 0.5325, 0.5361, 0.6398], ["O", 0.8546, 0.1682, 0.6435], ["O", 0.3665, 0.67, 0.9584], ["O", 0.8103, 0.4721, 0.8137], ["Al", 0.4595, 0.1106, 0.7202], ["O", 0.2981, 0.6795, 0.6443], ["O", 0.1133, 0.527, 0.9181], ["O", 0.6984, 0.6963, 0.9106], ["O", 0.7951, 0.2473, 0.7801], ["Nd", 0.7118, 0.0473, 0.7435], ["O", 0.6441, 0.2344, 0.7165], ["Nd", 0.6677, 0.1652, 0.6671], ["Al", 0.1791, 0.5579, 0.8822], ["Al", 0.8055, 0.4912, 0.9493], ["O", 0.8059, 0.5054, 0.694], ["O", 0.4836, 0.8558, 0.8405], ["O", 0.3502, 0.5595, 0.7666], ["Al", 0.6786, 0.6808, 0.6547], ["O", 0.9442, 0.9634, 0.9574], ["Nd", 0.8064, 0.3763, 0.8595], ["O", 0.6755, 0.7, 0.7792], ["O", 0.4848, 0.5944, 0.8254], ["O", 0.0443, 0.9436, 0.7032], ["Al", 0.7337, 0.4111, 0.7279], ["Al", 0.9405, 0.844, 0.856], ["O", 0.6538, 0.8385, 0.9589], ["Al", 0.5055, 0.3116, 0.8814], ["Nd", 0.1349, 0.1399, 0.7381], ["Nd", 0.5357, 0.5995, 0.7338], ["O", 0.9842, 0.5222, 0.6415], ["O", 0.1677, 0.7562, 0.7411], ["Al", 0.0044, 0.3681, 0.9402], ["Al", 0.2104, 0.0982, 0.8957], ["O", 0.1053, 0.7424, 0.6773], ["O", 0.0019, 0.8312, 0.822], ["Al", 0.4183, 0.9462, 0.8194], ["Nd", 0.9783, 0.7242, 0.7182], ["O", 0.2088, 0.7316, 0.8794], ["Al", 0.8327, 0.5175, 0.6569], ["Nd", 0.9295, 0.1144, 0.8668], ["O", 0.1108, 0.3117, 0.7602], ["Nd", 0.5023, 0.8257, 0.6825], ["Nd", 0.3132, 0.4475, 0.9274], ["Al", 0.2671, 0.9022, 0.7633], ["O", 0.8926, 0.4871, 0.7478], ["O", 0.821, 0.5029, 0.9123], ["O", 0.6231, 0.4538, 0.7465], ["Nd", 0.4975, 0.7516, 0.7923], ["O", 0.8208, 0.6599, 0.6419], ["O", 0.2885, 0.9379, 0.8416], ["O", 0.22, 0.3555, 0.6463], ["O", 0.8898, 0.1873, 0.959], ["Nd", 0.4369, 0.3572, 0.672], ["O", 0.6526, 0.3489, 0.9626], ["Al", 0.709, 0.1323, 0.8087], ["O", 0.3604, 0.3099, 0.8015], ["O", 0.3283, 0.5421, 0.8829], ["O", 0.6867, 0.3655, 0.6425], ["O", 0.8477, 0.9812, 0.9102], ["O", 0.5194, 0.9811, 0.6412], ["O", 0.0449, 0.988, 0.6412], ["O", 0.7956, 0.1814, 0.842], ["O", 0.9436, 0.4671, 0.9615], ["O", 0.2765, 0.9917, 0.9125], ["O", 0.1692, 0.9865, 0.7727], ["O", 0.4732, 0.3565, 0.9153], ["Nd", 0.108, 0.6965, 0.8285], ["O", 0.1745, 0.8434, 0.9607], ["Al", 0.3234, 0.9929, 0.9486], ["Nd", 0.9083, 0.0216, 0.6749], ["O", 0.6877, 0.834, 0.6423], ["O", 0.5068, 0.8426, 0.9069], ["O", 0.8955, 0.0048, 0.7486], ["O", 0.1548, 0.1771, 0.921], ["O", 0.3678, 0.1565, 0.9633], ["Nd", 0.1536, 0.5266, 0.7432], ["Al", 0.7847, 0.8429, 0.9348], ["Al", 0.179, 0.3816, 0.6819], ["O", 0.0515, 0.1476, 0.8217], ["O", 0.3471, 0.171, 0.7075], ["O", 0.5373, 0.8125, 0.734], ["O", 0.3641, 0.1737, 0.6421], ["O", 0.5451, 0.1161, 0.815], ["O", 0.7984, 0.8701, 0.8492], ["Al", 0.4981, 0.8283, 0.9439], ["O", 0.3095, 0.8245, 0.7934], ["O", 0.6953, 0.9779, 0.7933], ["Nd", 0.5911, 0.4811, 0.802], ["O", 0.8372, 0.6557, 0.9603], ["Nd", 0.873, 0.9149, 0.7934], ["Nd", 0.223, 0.9835, 0.6721], ["Nd", 0.5537, 0.7197, 0.8675], ["O", 0.436, 0.9931, 0.6921], ["O", 0.918, 0.6999, 0.8761], ["O", 0.1474, 0.3784, 0.9618], ["O", 0.3419, 0.4549, 0.7011]]}, "definitions": "The barrier for holes is the channel's valence edge less the insulator's, and that for electrons is the insulator's conduction edge less the channel's. By our own rule, the glass's valence edge passes over one filled level for every 20 anions, which in oxides usually puts it 0.2 to 0.7 eV under the highest, and with nitrogen can put it further. Its conduction edge passes over up to as many empty levels that are spread over fewer than ten atoms.", "run_times": ["r²SCAN and HSE06 on the channel's crystal in our DFT code (4 atoms): 11 s on 16 vCPUs (Intel Xeon).", "melt, quench and vibrations of the glass with PET-MAD, 6 runs (105 atoms): 1,451 to 5,442 s each on 4 vCPUs (AMD EPYC, Intel Xeon).", "r²SCAN relaxation of the glass in our DFT code, 6 runs (105 atoms): 212 to 627 s each on 16 vCPUs (AMD EPYC, Intel Xeon).", "levels of the glass in our DFT code, once with HSE06 and twice with dielectric-dependent PBE0, 6 runs (105 atoms): 181 to 451 s each on 16 vCPUs (AMD EPYC).", "melt and quench of the insulator on the channel with PET-MAD, 10 runs (287 atoms): 630 to 2,578 s each on 16 vCPUs (AMD EPYC, Intel Xeon).", "r²SCAN relaxation of the stack in our DFT code, 10 runs (377 atoms): 400 to 928 s each on 16 vCPUs (AMD EPYC, Intel Xeon)."]}